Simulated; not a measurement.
{"formula": "YRuCu", "space_group": "Imma", "property": "Bader charges", "method": {"name": "r²SCAN, with Bader's analysis of the density", "program": "our DFT code", "known_error": "In our tests on over 100 crystals, our DFT code's and VASP's mean charges of an element differed by 0.01 e in the median, and by about 0.3 e at most, in perchlorates, where our DFT code's match a calculation with all the electrons."}, "notes": ["A Bader charge is not an oxidation state: in a salt it's usually smaller, and in an alloy it also counts how the atoms share the space.", "Our own script averages the atoms' charges, and gives any maximum of the density on a bond between two like atoms of a non-metal or metalloid to those atoms.", "Electrons between the atoms, as in an electride, count as an atom's unless the density has a maximum there."], "structure": {"cell": {"a": 5.087, "b": 5.147, "c": 7.78}, "sites": [["Y", "4e", 0, 0.25, 0.6275], ["Ru", "4a", 0, 0, 0], ["Cu", "4c", 0.25, 0.25, 0.25]], "relaxed_in": "r²SCAN", "starting_structure": "a calculated one from the Alexandria database"}, "values": {"mean_charges_e": {"Y": 1.54, "Ru": -1.04, "Cu": -0.51}, "mean_basin_volumes_Å3": {"Y": 14.9, "Ru": 20.7, "Cu": 15.3}}, "ground_state": {"method": "r²SCAN", "program": "our DFT code", "energy_above_hull_meV_per_atom": 0, "magnetic_order": "none"}, "run_times": {"this_property": ["Our DFT code, r²SCAN single point with Bader charges (6 atoms, 10×10×10 k-mesh): 24 s on 4 vCPUs (AMD EPYC)."]}}